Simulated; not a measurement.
{"formula": "SrTi2O5", "space_group": "C2", "property": "refractive index and optical absorption", "method": {"name": "r²SCAN by independent particles, moved to HSE06's gap, without excitons, local fields, phonons or spin–orbit coupling", "program": "dft", "known_error": "In our tests on 54 crystals with direct gaps over 1.2 eV, it missed the refractive index measured below the gap by 3% on average, while Abbe numbers were about a quarter too high, and absorption near the edge was often only half the measured."}, "notes": ["The onsets share the error of HSE06's gap. In our tests on 25 oxides of early transition metals to which it gave 2 to 4 eV, HSE06 missed the measured gap, mostly an edge of absorption, by 0.4 eV on average, and was usually too wide.", "Coordinates of k are in the reciprocal axes of the conventional cell.", "The remaining notes are on the crystal's structure and ground state.", "The gap in r²SCAN is typically 20 to 30% too narrow, by our tests."], "structure": {"cell": {"a": 16.694, "b": 3.867, "c": 9.292, "beta": 102.14}, "sites": [["Sr", "2a", 0, 0, 0], ["Sr", "4c", 0.1409, 0.0014, 0.5013], ["Ti", "4c", 0.0384, 0.5237, 0.7088], ["Ti", "4c", 0.162, 0.4955, 0.1957], ["Ti", "4c", 0.2068, 0.4926, 0.8715], ["O", "2b", 0, 0.4898, 0.5], ["O", "4c", 0.0356, 0.9899, 0.7093], ["O", "4c", 0.0512, 0.4913, 0.1911], ["O", "4c", 0.1095, 0.4956, 0.929], ["O", "4c", 0.154, 0.4966, 0.6804], ["O", "4c", 0.1725, 0.9949, 0.1638], ["O", "4c", 0.202, 0.498, 0.3851], ["O", "4c", 0.2356, 0.9942, 0.8964]], "relaxed_in": "r²SCAN", "starting_structure": "a guess, made by putting other elements into another crystal's structure, and relaxing or resizing it with learned potentials"}, "values": {"refractive_index_at_long_wavelengths": 2.13, "electronic_permittivity": 4.52, "refractive_index_at_589_nm": 2.19, "refractive_index_at_589_nm_by_polarisation": {"at 26° from a": 2.17, "at 13° from c": 2.19, "along b": 2.21}, "birefringence_at_long_wavelengths": 0.025, "birefringence_at_589_nm": 0.035, "abbe_number": 25, "onset_of_direct_absorption_at_1_per_μm_eV": 4.38, "onset_above_band_gap_eV": 0.83, "onset_of_direct_absorption_at_10_per_μm_eV": 4.85, "direct_absorption_at_589_nm_per_μm": 0, "efficiency_of_an_ideal_solar_cell_0.5_μm_thick_by_direct_absorption_percent": 0.0}, "ground_state": {"method": "r²SCAN", "program": "dft", "energy_above_hull_meV_per_atom": 11, "magnetic_order": "none"}, "notes_on_the_results": {"notes": ["Every transition is moved up by 1.13 eV, which makes the least direct gap 4.18 eV, as in HSE06. The band gap in HSE06 is 3.55 eV, and without phonons nothing is absorbed between the two.", "The transition across r²SCAN's least direct gap, at the zone-boundary point k = (1, 0, −0.5), is weak: its Kane energy 2|p|²/m is 0.10 eV, as a mean over polarisations. The first transition at that point whose mean Kane energy is 1 eV or more lies 0.81 eV higher.", "Some polarisation reaches 1 per μm at 4.32 eV, and at 4.60 eV all of them do, a spread of 0.29 eV.", "Up to 11 eV, the mean ε₂, smoothed, has peaks of 6.5 at 6.1 eV and 6.1 at 9.0 eV."]}, "run_times": {"this_property": ["HSE06 single point with band energies (24 atoms, 36 k-points, bands at 2 k-points): 2.0 min on 16 vCPUs (AMD EPYC).", "r²SCAN single point with independent-particle optics, 2 runs (24 atoms, 60 k-points): 61 s (1 k-point for the optics, 82 empty bands) and 14 min (111 empty bands) on 4 vCPUs (AMD EPYC).", "Together these used 90 vCPU-minutes."]}}